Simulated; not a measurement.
{"formula": "ZrTiSnO6", "space_group": "P4_2nm", "property": "relaxed structure and formation energy", "method": {"name": "r²SCAN", "program": "dft", "known_error": "On oxides and halides in our tests, it missed measured formation enthalpies by 0.07 eV per atom and volumes by 1% on average. Its competing phases and elements may have used any of our builds. Put on one zero, their energies agreed within 0.13 meV per atom in nine of ten, but about one magnetic run in fifty ended in another state."}, "notes": ["A learned potential took the relaxation's first steps, and DFT finished it. No distortion of lower symmetry was looked for, except any that an order of spins or orbitals brings, so the crystal may be unstable against one.", "The values with spin–orbit coupling rest on a further run, with no atom moved. All the others leave it out.", "The hull is built from a list of measured and predicted phases of these elements, in the same method. Most of those were relaxed by a learned potential and then loosely by DFT, which in a few left the potential's cell as it was.", "In our tests the cohesive energies of 22 transition metals missed by 0.4 eV per atom on average, and a compound carries its elements' errors in proportion.", "A label such as O1 counts that element's sites, in the structure's order.", "Our list of phases has no other structure of this formula, so none was compared.", "The gap in r²SCAN is typically 20 to 30% too narrow, by our tests."], "structure": {"cell": {"a": 4.747, "c": 9.418}, "sites": [["Zr", "2a", 0, 0, 0], ["Ti", "2a", 0, 0, 0.3313], ["Sn", "2a", 0, 0, 0.6669], ["O", "4c", 0.1888, 0.1888, 0.4948], ["O", "4c", 0.1922, 0.1922, 0.1763], ["O", "4c", 0.2048, 0.2048, 0.8312]], "relaxed_in": "r²SCAN", "before_relaxation": {"source": "a calculated one from the Alexandria database", "space_group": "P4_2nm", "cell": {"a": 4.811, "c": 9.508}, "sites": [["Zr", "2a", 0, 0, 0], ["Ti", "2a", 0, 0, 0.3309], ["Sn", "2a", 0, 0, 0.667], ["O", "4c", 0.1885, 0.1885, 0.4945], ["O", "4c", 0.1913, 0.1913, 0.1773], ["O", "4c", 0.205, 0.205, 0.832]]}}, "values": {"formation_energy_eV_per_atom": -2.917, "energy_above_hull_meV_per_atom": 62, "cohesive_energy_eV_per_atom": 6.33, "band_gap_eV": 2.51, "gap_is_direct": true, "least_direct_gap_eV": 2.51, "density_g_per_cm3": 5.54, "volume_Å3_per_atom": 11.79, "magnetic_order": "none", "formation_energy_with_spin_orbit_eV_per_atom": -2.915, "band_gap_with_spin_orbit_eV": 2.51, "least_direct_gap_with_spin_orbit_eV": 2.51, "dimensions_of_bonding": 3, "is_polar": true, "nearest_neighbours_Å": {"Ti–O": 1.95, "Sn–O": 2.06, "Zr–O": 2.09}, "neighbours": {"Zr": "6 O (2 at 2.09 and 4 at 2.10 Å) [ZrO₆ octahedron, angles 76 to 101°]", "Ti": "6 O (2 at 1.95, 2 at 1.98 and 2 at 1.99 Å) [TiO₆ octahedron, angles 79 to 99°]", "Sn": "6 O (2 at 2.06 and 4 at 2.07 Å) [SnO₆ octahedron, angles 76 to 100°]", "O1": "1 Ti at 1.99 Å, 1 Sn at 2.06 Å and 1 Zr at 2.09 Å", "O2": "1 Ti at 1.95 Å, 1 Sn at 2.07 Å and 1 Zr at 2.10 Å", "O3": "1 Ti at 1.98 Å, 1 Sn at 2.07 Å and 1 Zr at 2.10 Å"}, "shortest_distances_of_other_pairs_Å": {"Zr–Ti": 3.12, "Zr–Sn": 3.14, "Ti–Sn": 3.16}, "lowest_mixture_of_other_formulas": [{"formula": "SnO2", "space_group": "P4_2/mnm", "share_of_atoms": 0.333, "formation_energy_eV_per_atom": -1.869, "structure_is_from": "the Materials Project"}, {"formula": "TiO2", "space_group": "I4_1/amd", "share_of_atoms": 0.333, "formation_energy_eV_per_atom": -3.326, "structure_is_from": "the Materials Project"}, {"formula": "ZrO2", "space_group": "P2_1/c", "share_of_atoms": 0.333, "formation_energy_eV_per_atom": -3.742, "structure_is_from": "the Materials Project"}], "energy_above_that_mixture_meV_per_atom": 62}, "notes_on_the_results": {"notes": ["Through its 6 O, Zr shares edges with 1 Ti and 1 Sn, and corners with 4 Ti and 4 Sn. Through its 6 O, Ti shares edges with 1 Zr and 1 Sn, and corners with 4 Zr and 4 Sn. Through its 6 O, Sn shares edges with 1 Zr and 1 Ti, and corners with 4 Zr and 4 Ti.", "The formation energy is relative to ω-Zr (lower in r²SCAN than its usual form), ω-Ti (lower in r²SCAN than its usual form), grey Sn and O₂ molecules.", "The TiO₂ in the mixture lies 14 meV per atom below its usual form, which is in space group P4_2/mnm (COD 9001681).", "No moments survive from a start with parallel spins.", "The band gap is direct, at Γ."]}, "run_times": {"relaxation_and_ground_state": ["The learned potential PET-MAD, first guess at the structure, which DFT may not use (18 atoms): 15 s on 4 vCPUs (AMD EPYC).", "r²SCAN single point, 3 runs (18 atoms): from 8 s (36 k-points) to 19 s (192 k-points) on 4 vCPUs (AMD EPYC), summing to 43 s.", "r²SCAN relaxation (18 atoms, 75 k-points, 6 steps): 20 s on 4 vCPUs (AMD EPYC).", "r²SCAN single point with band energies, 2 runs (18 atoms, 75 k-points): 9 s (bands at 3 k-points) and 19 s (bands at 45 k-points) on 4 vCPUs (AMD EPYC).", "r²SCAN+SOC single point with band energies (18 atoms, 36 k-points, bands at 10 k-points): 13 s on 16 vCPUs (AMD EPYC).", "Together these used 11 vCPU-minutes."]}}